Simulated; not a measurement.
{"material": "TaV₂ on AlN(000-1)", "family": "contacts to nitride semiconductors", "design": {"semiconductor": "AlN", "face": "(000-1)", "contact": "TaV2"}, "name": "TaV₂ on AlN(000-1)", "semiconductor": "AlN", "semiconductor_face": "(000-1)", "contact": "TaV2", "contact_structure": "relaxed from COD 1527465", "contact_space_group": "Fd-3m", "spin": "none, so any magnetic order is left out", "terminating_element": null, "segregated_element": null, "method": "Periodic cells of alternating semiconductor and contact, each with two interfaces and its own orientation of the contact, which takes the strain. The learned potential PET-MAD chose each cell's endings and arrangement. Our DFT code then relaxed all but the semiconductor's middle in r²SCAN (PAW, 480 eV). A barrier joins r²SCAN's Fermi level to the bulk's HSE06 band edges through the electrostatic potential in that middle, with spin–orbit coupling in the valence edge. It is the named face's, and the interface energy is the mean of that face's and the opposite one's. The interface energy is against the bulk semiconductor and the strained contact, whose strain energy is the learned potential's, at the chemical potentials given, which are in the middle of any range that is left free, and against the pure element for any added atoms. That with no reservoir has each cell at the potentials that favour it least, of those that the two crystals allow. A relaxation has settled once its forces are under 0.12 eV/Å and the next step promises under 0.03 eV, or once they are under 0.35 eV/Å and two steps have gained under 0.03 eV.", "check_against_measurements": {"summary": "This method failed its comparison with measurements on such contacts. Against published electron barriers of 13 contacts on GaN and AlN, it was 1.16 eV off (root mean square), though studies of n-type and p-type layers differ by more than that among themselves. Within one study, the difference between two contacts was 1.00 eV off, which is worse than the 0.42 eV of predicting none. AlGaN₂, BN, most compounds and interface energies are unchecked. That comparison came before the search was made to favour stoichiometric faces, and a rerun of most of its cases was still worse than predicting none. The calculated gaps of GaN and AlN are 3.15 and 5.61 eV, against a measured 3.43 (Liu et al., MRS Proceedings) and 6.02 (Physical Review B 82, 075208, 2010). So these values are this method's, and aren't known to be a real contact's.", "properties": {}}, "notes": ["with one cell, the barrier is that of the arrangement found, and another search could give a different one", "on this polar face the barrier is rough, as the potential's slope in the semiconductor's middle is followed in a straight line to the face", "every interface is clean and at 0 K; the search lets the outer 3 to 4 Å of each crystal mix, which for a reactive metal can take up most or all of the contact, as that may be only 11 Å thick", "the search is short and can miss the lowest arrangement, and the barriers have no image lowering or band bending", "the k-mesh is shifted to leave out the zone's centre, so states at a band's very edge aren't sampled; a negative barrier means that the Fermi level lies in the band, and its size is rough", "VASP supplied the band edges' small steps from the k-mesh to the true extrema, and the spin–orbit shift", "in choosing the cells, any more or less N than a stoichiometric face has was priced at whichever end of the semiconductor's range of chemical potentials favours it least", "the search could add or remove outer atoms, so the element that meets the contact needn't be the one that usually ends this face"], "electron_barrier_eV": 1.86, "hole_barrier_eV": 3.75, "hse06_band_gap_eV": 5.61, "interface_energy_J_per_m2": 2.3, "interface_energy_with_no_reservoir_J_per_m2": 2.38, "values_are": "means over the cells", "cells_without_a_result": 0, "barrier_standard_error_eV": 0.27, "barrier_standard_error_is": "from the 0.27 eV by which such a contact's cells usually scatter", "chemical_potentials_against_the_elements_eV": {"Al": -1.63, "N": -1.63, "Ta": -0.18, "V": -0.09}, "cells": [{"contact_face": "(111)", "contact_strains_percent": [-5.5, -5.5], "area_angstrom2": 58.5, "formula": "Al63N63Ta23V40", "electron_barrier_eV": 1.86, "hole_barrier_eV": 3.75, "interface_energy_J_per_m2": 2.3, "rough_electron_barrier_at_the_opposite_face_eV": 2.79, "k_mesh": [4, 4, 1], "largest_force_eV_per_angstrom": 0.116, "relaxation_settled": true, "thickest_mixed_layer_angstrom": 0.0, "contact_atoms": 63, "contact_atoms_over_3.6_angstrom_from_the_semiconductors": 45, "structure_from_the_learned_potential": {"lattice_angstrom": [[6.212, 5.38, 0.0], [-7.765, 2.69, 0.0], [-2.615, -0.888, 38.239]], "species": ["V", "V", "V", "V", "V", "V", "V", "V", "V", "Ta", "Ta", "Ta", "V", "V", "Ta", "V", "Ta", "Ta", "Al", "Al", "Al", "Al", "Al", "Al", "Al", "N", "N", "N", "N", "N", "N", "N", "Al", "Al", "Al", "Al", "Al", "Al", "Al", "N", "N", "N", "N", "N", "N", "N", "Al", "Al", "Al", "Al", "Al", "Al", "Al", "N", "N", "N", "N", "N", "N", "N", "Al", "Al", "Al", "Al", "Al", "Al", "Al", "N", "N", "N", "N", "N", "N", "N", "Al", "Al", "Al", "Al", "Al", "Al", "Al", "N", "N", "N", "N", "N", "N", "N", "Al", "Al", "Al", "Al", "Al", "Al", "Al", "N", "N", "N", "N", "N", "N", "N", "Al", "Al", "Al", "Al", "Al", "Al", "Al", "N", "N", "N", "N", "N", "N", "N", "Al", "Al", "Al", "Al", "Al", "Al", "Al", "N", "N", "N", "N", "N", "N", "N", "Al", "Al", "Al", "Al", "Al", "Al", "Al", "N", "N", "N", "N", "N", "N", "N", "Ta", "V", "V", "V", "V", "Ta", "Ta", "Ta", "Ta", "V", "V", "V", "V", "V", "V", "V", "V", "V", "Ta", "Ta", "Ta", "V", "V", "V", "Ta", "Ta", "Ta", "V", "V", "V", "V", "V", "V", "V", "V", "V", "Ta", "Ta", "Ta", "V", "V", "V", "Ta", "Ta", "Ta"], "cartesian_positions_angstrom": [[-5.935, 4.015, -15.151], [0.273, 3.139, -15.147], [2.622, 3.579, -15.148], [3.383, 5.834, -15.06], [-2.058, 2.672, -15.058], [-4.364, 2.229, -15.058], [-1.266, 4.942, -15.043], [-0.514, 7.163, -15.044], [-2.814, 6.701, -15.04], [-3.556, 4.44, -13.494], [1.064, 5.429, -13.492], [-0.55, 0.869, -13.496], [1.573, 2.684, -13.058], [-3.085, 1.79, -12.68], [-0.885, 3.592, -12.58], [-1.538, 6.27, -12.591], [-5.755, 2.786, -12.588], [3.59, 4.36, -12.585], [1.553, 2.689, -10.392], [6.157, 5.382, -10.36], [0.033, 5.426, -10.355], [-3.08, 5.329, -10.355], [3.088, 5.483, -10.136], [-1.635, 2.622, -10.135], [-4.557, 2.652, -10.131], [-0.025, 3.591, -9.774], [3.123, 3.605, -9.772], [-6.204, 3.562, -9.773], [-1.552, 6.275, -9.743], [-3.1, 3.626, -9.549], [-1.521, 0.872, -9.551], [1.517, 6.261, -9.55], [-0.007, 3.592, -7.792], [3.113, 3.589, -7.792], [-6.214, 3.578, -7.792], [-1.553, 6.276, -7.787], [-3.102, 3.608, -7.673], [1.533, 6.268, -7.674], [-1.536, 0.883, -7.675], [1.552, 2.689, -7.241], [-3.108, 5.41, -7.174], [-1.525, 8.056, -7.173], [-0.025, 5.362, -7.174], [3.102, 5.365, -7.164], [-1.538, 2.693, -7.164], [-4.669, 2.7, -7.164], [-4.665, 2.697, -5.255], [-3.106, 5.394, -5.262], [-1.543, 2.692, -5.255], [-0.012, 5.371, -5.262], [0.014, -0.007, -5.262], [1.554, 2.69, -5.291], [3.104, 5.37, -5.255], [-6.213, 3.595, -4.687], [3.098, 3.58, -4.687], [-3.103, 3.591, -4.694], [-1.553, 6.276, -4.679], [-1.55, 0.891, -4.694], [0.009, 3.582, -4.687], [1.547, 6.275, -4.694], [-6.212, 3.586, -2.781], [3.106, 3.586, -2.781], [-3.106, 3.586, -2.781], [-1.553, 6.276, -2.781], [-1.553, 0.897, -2.781], [0.0, 3.586, -2.781], [1.553, 6.276, -2.781], [-4.659, 2.69, -2.193], [-3.106, 5.38, -2.193], [-1.553, 2.69, -2.193], [0.0, 5.38, -2.193], [0.0, 0.0, -2.193], [1.553, 2.69, -2.193], [3.106, 5.38, -2.193], [-4.659, 2.69, -0.294], [-3.106, 5.38, -0.294], [-1.553, 2.69, -0.294], [0.0, 5.38, -0.294], [0.0, 0.0, -0.294], [1.553, 2.69, -0.294], [3.106, 5.38, -0.294], [-6.212, 3.586, 0.294], [3.106, 3.586, 0.294], [-3.106, 3.586, 0.294], [-1.553, 6.276, 0.294], [-1.553, 0.897, 0.294], [0.0, 3.586, 0.294], [1.553, 6.276, 0.294], [-6.212, 3.586, 2.193], [3.106, 3.586, 2.193], [-3.106, 3.586, 2.193], [-1.553, 6.276, 2.193], [-1.553, 0.897, 2.193], [0.0, 3.586, 2.193], [1.553, 6.276, 2.193], [-4.659, 2.69, 2.781], [-3.106, 5.38, 2.781], [-1.553, 2.69, 2.781], [0.0, 5.38, 2.781], [0.0, 0.0, 2.781], [1.553, 2.69, 2.781], [3.106, 5.38, 2.781], [-4.664, 2.696, 4.67], [-3.104, 5.38, 4.664], [-1.553, 2.691, 4.664], [0.001, 5.379, 4.664], [0.009, 0.002, 4.671], [1.552, 2.682, 4.67], [3.107, 5.38, 4.666], [-6.212, 3.586, 5.328], [3.104, 3.58, 5.275], [-3.107, 3.587, 5.283], [-1.551, 6.277, 5.283], [-1.547, 0.897, 5.275], [0.001, 3.584, 5.283], [1.55, 6.281, 5.274], [-1.538, 0.894, 7.144], [3.096, 3.575, 7.144], [1.548, 6.291, 7.143], [-3.112, 3.585, 7.157], [0.004, 3.582, 7.157], [-1.551, 6.282, 7.157], [-6.212, 3.587, 7.238], [3.106, 5.38, 7.719], [-3.104, 5.384, 7.779], [-1.558, 2.688, 7.779], [0.004, 5.376, 7.779], [6.19, 5.363, 7.832], [1.55, 2.717, 7.832], [-4.633, 2.678, 7.833], [3.106, 5.379, 9.536], [-1.609, 2.688, 9.63], [-3.077, 5.43, 9.631], [0.031, 5.331, 9.63], [-1.586, 8.03, 9.73], [-4.607, 2.68, 9.73], [1.536, 2.739, 9.731], [-6.211, 3.586, 10.152], [-1.632, 0.906, 10.317], [3.154, 3.649, 10.318], [1.584, 6.202, 10.32], [-3.093, 3.667, 10.37], [-1.488, 6.224, 10.369], [-0.077, 3.557, 10.371], [-1.552, 4.482, 11.99], [3.109, 5.382, 12.062], [-4.249, 5.48, 12.156], [-1.07, 1.649, 12.156], [0.656, 6.322, 12.157], [-6.21, 3.584, 12.185], [1.002, 3.589, 12.997], [-2.056, 7.14, 12.999], [-3.602, 2.718, 12.999], [3.356, 4.038, 14.477], [1.821, 5.83, 14.479], [-2.071, 0.884, 14.48], [-1.299, 3.129, 14.498], [-0.508, 5.378, 14.5], [-2.852, 4.937, 14.501], [-5.166, 4.506, 14.58], [-5.937, 2.218, 14.579], [0.232, 1.339, 14.581], [-3.612, 2.689, 16.138], [-2.076, 7.162, 16.139], [1.031, 3.595, 16.138], [3.105, 5.377, 16.673], [-1.553, 4.481, 16.682], [-6.212, 3.585, 16.713], [-4.14, 5.383, 17.218], [-1.041, 1.792, 17.217], [0.52, 6.271, 17.217], [-3.368, 1.342, 18.835], [-1.814, 5.828, 18.839], [1.295, 2.243, 18.84], [2.069, 4.481, 18.838], [-2.59, 3.589, 18.839], [-7.248, 2.686, 18.839], [4.394, 4.927, 18.839], [-0.262, 4.036, 18.839], [-4.916, 3.137, 18.843], [-4.143, 5.381, 20.467], [-1.038, 1.794, 20.436], [0.516, 6.276, 20.457], [-3.622, 2.689, 20.993], [-2.073, 7.176, 20.992], [1.03, 3.583, 20.993], [3.09, 5.372, 21.549], [-1.558, 4.499, 21.55], [-6.201, 3.581, 21.55]]}, "structure_relaxed_in_r2scan": {"lattice_angstrom": [[6.212, 5.38, 0.0], [-7.765, 2.69, 0.0], [-2.631, -0.885, 38.314]], "species": ["V", "V", "V", "V", "V", "V", "V", "V", "V", "Ta", "Ta", "Ta", "V", "V", "Ta", "V", "Ta", "Ta", "Al", "Al", "Al", "Al", "Al", "Al", "Al", "N", "N", "N", "N", "N", "N", "N", "Al", "Al", "Al", "Al", "Al", "Al", "Al", "N", "N", "N", "N", "N", "N", "N", "Al", "Al", "Al", "Al", "Al", "Al", "Al", "N", "N", "N", "N", "N", "N", "N", "Al", "Al", "Al", "Al", "Al", "Al", "Al", "N", "N", "N", "N", "N", "N", "N", "Al", "Al", "Al", "Al", "Al", "Al", "Al", "N", "N", "N", "N", "N", "N", "N", "Al", "Al", "Al", "Al", "Al", "Al", "Al", "N", "N", "N", "N", "N", "N", "N", "Al", "Al", "Al", "Al", "Al", "Al", "Al", "N", "N", "N", "N", "N", "N", "N", "Al", "Al", "Al", "Al", "Al", "Al", "Al", "N", "N", "N", "N", "N", "N", "N", "Al", "Al", "Al", "Al", "Al", "Al", "Al", "N", "N", "N", "N", "N", "N", "N", "Ta", "V", "V", "V", "V", "Ta", "Ta", "Ta", "Ta", "V", "V", "V", "V", "V", "V", "V", "V", "V", "Ta", "Ta", "Ta", "V", "V", "V", "Ta", "Ta", "Ta", "V", "V", "V", "V", "V", "V", "V", "V", "V", "Ta", "Ta", "Ta", "V", "V", "V", "Ta", "Ta", "Ta"], "cartesian_positions_angstrom": [[-5.912, 4.012, -15.18], [0.297, 3.11, -15.162], [2.635, 3.56, -15.168], [3.393, 5.814, -15.101], [-2.018, 2.659, -15.072], [-4.343, 2.226, -15.084], [-1.229, 4.933, -15.079], [-0.494, 7.157, -15.082], [-2.8, 6.678, -15.08], [-3.523, 4.433, -13.548], [1.078, 5.407, -13.565], [-0.527, 0.835, -13.561], [1.615, 2.63, -13.036], [-3.061, 1.762, -12.699], [-0.827, 3.568, -12.576], [-1.525, 6.242, -12.701], [-5.724, 2.751, -12.618], [3.583, 4.359, -12.608], [1.554, 2.689, -10.386], [6.158, 5.356, -10.39], [0.012, 5.447, -10.377], [-3.059, 5.344, -10.381], [3.082, 5.495, -10.192], [-1.648, 2.608, -10.181], [-4.546, 2.658, -10.175], [-0.038, 3.59, -9.785], [3.124, 3.614, -9.77], [-6.199, 3.556, -9.767], [-1.554, 6.278, -9.683], [-3.096, 3.628, -9.556], [-1.523, 0.866, -9.56], [1.517, 6.267, -9.557], [-0.013, 3.593, -7.827], [3.118, 3.594, -7.823], [-6.214, 3.573, -7.821], [-1.554, 6.277, -7.79], [-3.104, 3.61, -7.697], [1.533, 6.268, -7.698], [-1.535, 0.881, -7.701], [1.551, 2.691, -7.243], [-3.113, 5.41, -7.159], [-1.526, 8.06, -7.159], [-0.022, 5.359, -7.162], [3.103, 5.367, -7.155], [-1.54, 2.693, -7.159], [-4.669, 2.7, -7.156], [-4.665, 2.696, -5.264], [-3.11, 5.394, -5.269], [-1.544, 2.692, -5.266], [-0.011, 5.369, -5.27], [0.014, -0.004, -5.269], [1.552, 2.69, -5.308], [3.103, 5.371, -5.264], [-6.211, 3.597, -4.677], [3.096, 3.582, -4.677], [-3.103, 3.591, -4.682], [-1.553, 6.276, -4.67], [-1.55, 0.892, -4.681], [0.008, 3.581, -4.677], [1.547, 6.276, -4.682], [-6.212, 3.586, -2.781], [3.106, 3.586, -2.781], [-3.106, 3.586, -2.781], [-1.553, 6.276, -2.781], [-1.553, 0.897, -2.781], [0.0, 3.586, -2.781], [1.553, 6.276, -2.781], [-4.659, 2.69, -2.193], [-3.106, 5.38, -2.193], [-1.553, 2.69, -2.193], [0.0, 5.38, -2.193], [0.0, 0.0, -2.193], [1.553, 2.69, -2.193], [3.106, 5.38, -2.193], [-4.659, 2.69, -0.294], [-3.106, 5.38, -0.294], [-1.553, 2.69, -0.294], [0.0, 5.38, -0.294], [0.0, 0.0, -0.294], [1.553, 2.69, -0.294], [3.106, 5.38, -0.294], [-6.212, 3.586, 0.294], [3.106, 3.586, 0.294], [-3.106, 3.586, 0.294], [-1.553, 6.276, 0.294], [-1.553, 0.897, 0.294], [0.0, 3.586, 0.294], [1.553, 6.276, 0.294], [-6.212, 3.586, 2.193], [3.106, 3.586, 2.193], [-3.106, 3.586, 2.193], [-1.553, 6.276, 2.193], [-1.553, 0.897, 2.193], [0.0, 3.586, 2.193], [1.553, 6.276, 2.193], [-4.659, 2.69, 2.781], [-3.106, 5.38, 2.781], [-1.553, 2.69, 2.781], [0.0, 5.38, 2.781], [0.0, 0.0, 2.781], [1.553, 2.69, 2.781], [3.106, 5.38, 2.781], [-4.665, 2.697, 4.682], [-3.104, 5.38, 4.676], [-1.554, 2.691, 4.676], [-0.0, 5.378, 4.676], [0.01, 0.002, 4.682], [1.55, 2.68, 4.682], [3.106, 5.38, 4.674], [-6.212, 3.586, 5.318], [3.103, 3.582, 5.26], [-3.108, 3.587, 5.272], [-1.552, 6.278, 5.272], [-1.547, 0.896, 5.259], [0.001, 3.584, 5.272], [1.551, 6.281, 5.26], [-1.537, 0.895, 7.145], [3.097, 3.573, 7.146], [1.546, 6.29, 7.146], [-3.112, 3.583, 7.168], [0.006, 3.583, 7.168], [-1.552, 6.283, 7.168], [-6.212, 3.586, 7.256], [3.106, 5.379, 7.692], [-3.109, 5.385, 7.746], [-1.556, 2.683, 7.744], [0.006, 5.38, 7.746], [6.187, 5.367, 7.803], [1.555, 2.717, 7.803], [-4.636, 2.675, 7.803], [3.106, 5.378, 9.528], [-1.597, 2.687, 9.629], [-3.085, 5.42, 9.631], [0.024, 5.341, 9.632], [-1.603, 8.021, 9.738], [-4.591, 2.671, 9.738], [1.535, 2.758, 9.738], [-6.212, 3.586, 10.106], [-1.635, 0.904, 10.296], [3.155, 3.653, 10.298], [1.587, 6.2, 10.291], [-3.079, 3.66, 10.291], [-1.501, 6.22, 10.296], [-0.077, 3.57, 10.292], [-1.556, 4.485, 11.998], [3.102, 5.385, 12.034], [-4.265, 5.508, 12.173], [-1.088, 1.614, 12.174], [0.7, 6.322, 12.171], [-6.208, 3.592, 12.116], [0.985, 3.598, 13.011], [-2.05, 7.13, 13.012], [-3.596, 2.732, 13.005], [3.348, 4.047, 14.49], [1.823, 5.845, 14.486], [-2.072, 0.886, 14.484], [-1.299, 3.113, 14.508], [-0.503, 5.389, 14.497], [-2.866, 4.944, 14.493], [-5.172, 4.522, 14.549], [-5.923, 2.228, 14.564], [0.239, 1.336, 14.552], [-3.614, 2.694, 16.147], [-2.071, 7.166, 16.14], [1.028, 3.595, 16.142], [3.107, 5.378, 16.674], [-1.554, 4.485, 16.689], [-6.211, 3.588, 16.716], [-4.141, 5.386, 17.229], [-1.041, 1.79, 17.231], [0.524, 6.278, 17.23], [-3.37, 1.341, 18.858], [-1.81, 5.834, 18.86], [1.294, 2.247, 18.864], [2.067, 4.482, 18.858], [-2.589, 3.591, 18.862], [-7.237, 2.687, 18.87], [4.398, 4.928, 18.86], [-0.265, 4.038, 18.858], [-4.914, 3.138, 18.87], [-4.141, 5.378, 20.502], [-1.036, 1.788, 20.476], [0.522, 6.275, 20.496], [-3.62, 2.692, 21.03], [-2.07, 7.169, 21.024], [1.035, 3.583, 21.024], [3.088, 5.365, 21.579], [-1.55, 4.491, 21.585], [-6.192, 3.574, 21.586]]}}], "notes_on_the_results": {"notes": ["the search could add or remove atoms at the chemical potentials given, as if from a reservoir, and the interface energy includes what that gained; had the two crystals been their only source, with pure elements left over, the same cells would give 2.38 J/m², or less if those elements reacted in turn"]}, "run_times": ["structure search with the learned potential PET-MAD (189 atoms): 732 s on 16 vCPUs (Intel Xeon).", "r²SCAN relaxation in our DFT code (189 atoms): 314 s on 16 vCPUs (AMD EPYC).", "r²SCAN single point in our DFT code (189 atoms): 1,027 s on 16 vCPUs (AMD EPYC)."]}